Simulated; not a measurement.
{"material": "amorphous Ta₀.₉Ga₀.₁O₂.₄ on monolayer WSe₂", "family": "amorphous insulators on monolayer channels", "design": {"channel": "WSe2", "host": "Ta", "guest": "Ga", "share": 0.1, "nitrogen": 0}, "what": "one cell of amorphous Ta₀.₉Ga₀.₁O₂.₄", "formula": "Ga3Ta27O72", "method": "Quenched from the melt with the learned potential PET-MAD, which also gave the vibrations, and relaxed with its cell in r²SCAN (our DFT code). The gap with vibrations is from one snapshot, so its difference from the gap at rest is noisy. A gap is at Γ. It passes over one filled level for every 20 anions, and up to as many empty ones that are spread over fewer than ten atoms. The optical permittivity is from r²SCAN in VASP.", "check_against_measurements": {"summary": "This method failed its check, against 20 barriers for holes by photoemission on MoS₂ and WS₂ of one or more layers. A change of insulator was 1.31 eV off (root mean square), where 0.5 was allowed and predicting no change gives 1.28. The values were 1.0 eV off, and the worst, one each of TiO₂ and ZnO, 2.5 eV. Three changes of channel on silica were 0.95 eV off, against 0.57. Six conduction edges by internal photoemission were from 0.4 eV too low to 1.4 eV too high. These figures are from before hydrogen was tethered to the anions in the melt. The channel's gap, which the barrier for electrons subtracts, is unchecked, as are the density, the permittivity and the bonds.", "properties": {}}, "caveats": ["By our own rule, a cell is partly crystallised if its cations' strongest Bragg peak is over half a perfect crystal's. Glassy ones have 0.15 to 0.4 of it, and some lie between.", "The hybrid's gaps of these glasses can miss those of real films by about 2 eV either way. Silica's is 9.9 eV against a measured 8.9 (Afanas'ev and Stesmans, 2000)."], "quench_ps": 13.8, "partly_crystallised": false, "density_g_cm3": 5.973, "optical_permittivity_zz": 3.429, "gap_ev": {"r2scan": 4.182, "hse06": 5.254, "dielectric_dependent_pbe0": 6.415, "dielectric_dependent_pbe0_with_vibrations": 6.027}, "cations": {"Ga": {"anions_around": 4.0, "median_bond_angstrom": 1.825}, "Ta": {"anions_around": 5.407, "median_bond_angstrom": 1.943}}, "largest_force_left_ev_angstrom": 0.028, "structure_from_learned_potential": {"lattice_angstrom": [[12.095, 0.0, 0.0], [0.0, 12.095, 0.0], [0.0, 0.0, 12.095]], "sites_fractional": [["O", 0.4071, 0.3536, 0.151], ["O", 0.9681, 0.2039, 0.7679], ["O", 0.0844, 0.8304, 0.8766], ["O", 0.9145, 0.4095, 0.3739], ["Ta", 0.1141, 0.5152, 0.628], ["Ta", 0.0394, 0.8083, 0.7192], ["O", 0.8213, 0.61, 0.3477], ["Ta", 0.9188, 0.2633, 0.3231], ["O", 0.3579, 0.5654, 0.4151], ["O", 0.4498, 0.0297, 0.4622], ["Ta", 0.2176, 0.5915, 0.3509], ["O", 0.32, 0.2894, 0.8295], ["O", 0.1726, 0.1119, 0.8497], ["O", 0.824, 0.8838, 0.2227], ["O", 0.7799, 0.6658, 0.9667], ["Ta", 0.9291, 0.531, 0.2606], ["Ta", 0.5167, 0.8899, 0.8179], ["Ta", 0.8984, 0.3382, 0.7523], ["O", 0.5118, 0.672, 0.2718], ["Ta", 0.654, 0.1433, 0.9206], ["O", 0.6284, 0.0084, 0.327], ["O", 0.0564, 0.2167, 0.2847], ["O", 0.5577, 0.2367, 0.9892], ["Ga", 0.7789, 0.7828, 0.8639], ["O", 0.477, 0.1458, 0.2192], ["O", 0.8995, 0.167, 0.4431], ["O", 0.4466, 0.7751, 0.0484], ["O", 0.5901, 0.9983, 0.9115], ["O", 0.6848, 0.7849, 0.391], ["O", 0.064, 0.5952, 0.2855], ["O", 0.8268, 0.2302, 0.2032], ["O", 0.2251, 0.449, 0.2799], ["O", 0.9862, 0.0171, 0.9484], ["Ta", 0.4518, 0.0701, 0.6157], ["O", 0.7801, 0.1731, 0.0007], ["O", 0.8931, 0.7957, 0.7696], ["O", 0.2252, 0.8971, 0.0069], ["O", 0.4587, 0.1275, 0.7671], ["O", 0.8496, 0.9609, 0.4586], ["O", 0.3586, 0.96, 0.8473], ["O", 0.7974, 0.8708, 0.9894], ["Ta", 0.4611, 0.0216, 0.307], ["Ta", 0.3201, 0.3286, 0.2739], ["Ga", 0.0338, 0.1502, 0.8954], ["O", 0.6921, 0.1946, 0.7834], ["O", 0.3971, 0.509, 0.8706], ["O", 0.6975, 0.7131, 0.1655], ["Ta", 0.7477, 0.9164, 0.3522], ["O", 0.4238, 0.7634, 0.8411], ["Ta", 0.071, 0.9163, 0.024], ["Ta", 0.9921, 0.0401, 0.5024], ["O", 0.9926, 0.8037, 0.096], ["O", 0.9891, 0.4541, 0.707], ["O", 0.2651, 0.7224, 0.2788], ["O", 0.2482, 0.2241, 0.4015], ["O", 0.5289, 0.3577, 0.7511], ["O", 0.7486, 0.4195, 0.0447], ["O", 0.8649, 0.3665, 0.8937], ["Ta", 0.2172, 0.238, 0.5503], ["Ta", 0.6277, 0.2898, 0.6569], ["O", 0.9996, 0.2437, 0.0094], ["O", 0.3331, 0.3218, 0.6125], ["O", 0.3002, 0.1086, 0.6146], ["Ga", 0.447, 0.2218, 0.0905], ["O", 0.2988, 0.0232, 0.2999], ["O", 0.4249, 0.3604, 0.3858], ["O", 0.589, 0.3726, 0.5338], ["O", 0.3563, 0.1366, 0.0058], ["Ta", 0.6988, 0.5632, 0.0671], ["O", 0.0539, 0.6639, 0.669], ["O", 0.2058, 0.8259, 0.7195], ["O", 0.0842, 0.1459, 0.571], ["O", 0.6435, 0.8058, 0.8053], ["O", 0.451, 0.8841, 0.2402], ["O", 0.1048, 0.0145, 0.1488], ["O", 0.6649, 0.5158, 0.2181], ["Ta", 0.1682, 0.0959, 0.2622], ["O", 0.5636, 0.5812, 0.9987], ["O", 0.2584, 0.6819, 0.9241], ["Ta", 0.4758, 0.4771, 0.4844], ["O", 0.231, 0.4978, 0.719], ["Ta", 0.3758, 0.4145, 0.7491], ["O", 0.8755, 0.6106, 0.1354], ["O", 0.435, 0.5115, 0.6272], ["O", 0.5783, 0.1583, 0.587], ["O", 0.1271, 0.3715, 0.5571], ["O", 0.5937, 0.5702, 0.4435], ["Ta", 0.4035, 0.7384, 0.1948], ["Ta", 0.8339, 0.7749, 0.1017], ["Ta", 0.26, 0.8261, 0.8653], ["Ta", 0.3246, 0.1323, 0.8594], ["O", 0.2485, 0.2107, 0.1922], ["Ta", 0.666, 0.6343, 0.3206], ["O", 0.1507, 0.5894, 0.4907], ["O", 0.5007, 0.9293, 0.6681], ["O", 0.7776, 0.3429, 0.6535], ["O", 0.9428, 0.4019, 0.1633], ["O", 0.3572, 0.6004, 0.1111], ["Ta", 0.8661, 0.3049, 0.0577], ["O", 0.0806, 0.0164, 0.3839], ["Ta", 0.4069, 0.6336, 0.9698], ["O", 0.0158, 0.9225, 0.6104]]}, "structure_after_r2scan": {"lattice_angstrom": [[12.13, -0.133, -0.146], [-0.133, 11.785, 0.18], [-0.146, 0.18, 12.154]], "sites_fractional": [["O", 0.3926, 0.3633, 0.1307], ["O", 0.9556, 0.195, 0.7738], ["O", 0.0777, 0.8187, 0.8806], ["O", 0.9168, 0.4108, 0.3806], ["Ta", 0.1176, 0.5193, 0.6266], ["Ta", 0.0262, 0.8017, 0.7246], ["O", 0.8235, 0.6169, 0.3496], ["Ta", 0.9242, 0.2644, 0.32], ["O", 0.3483, 0.5573, 0.4248], ["O", 0.4494, 0.0522, 0.4608], ["Ta", 0.2133, 0.5937, 0.3527], ["O", 0.326, 0.2927, 0.7915], ["O", 0.1678, 0.1224, 0.8436], ["O", 0.815, 0.8886, 0.2166], ["O", 0.7633, 0.6675, 0.9693], ["Ta", 0.9236, 0.5321, 0.2665], ["Ta", 0.5068, 0.9125, 0.8221], ["Ta", 0.898, 0.3376, 0.7628], ["O", 0.5088, 0.6641, 0.2723], ["Ta", 0.6444, 0.1457, 0.923], ["O", 0.6267, 0.0176, 0.3294], ["O", 0.0587, 0.2115, 0.2858], ["O", 0.5564, 0.2473, 0.9863], ["Ga", 0.765, 0.7881, 0.8639], ["O", 0.467, 0.1531, 0.209], ["O", 0.9095, 0.1717, 0.4496], ["O", 0.4611, 0.7741, 0.0526], ["O", 0.5848, 0.9954, 0.9387], ["O", 0.6823, 0.7851, 0.387], ["O", 0.0601, 0.598, 0.2833], ["O", 0.8282, 0.2127, 0.209], ["O", 0.2222, 0.4525, 0.2758], ["O", 0.9934, 0.0081, 0.9532], ["Ta", 0.4646, 0.0704, 0.6139], ["O", 0.7706, 0.1669, 0.0088], ["O", 0.8807, 0.7883, 0.7729], ["O", 0.2258, 0.8777, 0.0116], ["O", 0.4844, 0.0987, 0.7826], ["O", 0.8554, 0.9598, 0.4494], ["O", 0.3396, 0.9615, 0.8385], ["O", 0.797, 0.8762, 0.9861], ["Ta", 0.4626, 0.0299, 0.3055], ["Ta", 0.3176, 0.3332, 0.2595], ["Ga", 0.0323, 0.1479, 0.8997], ["O", 0.7046, 0.2025, 0.7923], ["O", 0.4118, 0.5167, 0.8628], ["O", 0.6908, 0.7087, 0.1669], ["Ta", 0.7468, 0.9214, 0.3471], ["O", 0.4203, 0.7743, 0.8521], ["Ta", 0.0733, 0.9018, 0.0302], ["Ta", 0.9972, 0.0421, 0.5048], ["O", 0.985, 0.7922, 0.1021], ["O", 0.01, 0.4357, 0.7155], ["O", 0.2673, 0.725, 0.2802], ["O", 0.2528, 0.2275, 0.3996], ["O", 0.5374, 0.3569, 0.748], ["O", 0.7451, 0.4077, 0.0481], ["O", 0.8732, 0.3707, 0.9037], ["Ta", 0.2313, 0.248, 0.5459], ["Ta", 0.6395, 0.293, 0.6604], ["O", 0.9954, 0.2334, 0.0166], ["O", 0.3581, 0.3499, 0.5767], ["O", 0.3198, 0.1302, 0.6387], ["Ga", 0.4385, 0.231, 0.0757], ["O", 0.3, 0.0197, 0.3052], ["O", 0.4311, 0.3631, 0.3621], ["O", 0.5845, 0.358, 0.5303], ["O", 0.3522, 0.1493, 0.9818], ["Ta", 0.696, 0.5527, 0.0745], ["O", 0.0397, 0.6567, 0.6702], ["O", 0.1922, 0.8186, 0.7199], ["O", 0.104, 0.1439, 0.5679], ["O", 0.6336, 0.8295, 0.8052], ["O", 0.4535, 0.8891, 0.241], ["O", 0.1085, 0.9991, 0.1545], ["O", 0.6714, 0.5041, 0.2268], ["Ta", 0.1675, 0.0879, 0.2655], ["O", 0.5557, 0.567, 0.0131], ["O", 0.2601, 0.6664, 0.9156], ["Ta", 0.4685, 0.4639, 0.4854], ["O", 0.2456, 0.5123, 0.7048], ["Ta", 0.3925, 0.4347, 0.7376], ["O", 0.8634, 0.6031, 0.1342], ["O", 0.4602, 0.5304, 0.6268], ["O", 0.6011, 0.1464, 0.6029], ["O", 0.1393, 0.3758, 0.5524], ["O", 0.5917, 0.5571, 0.4392], ["Ta", 0.4053, 0.7396, 0.195], ["Ta", 0.8248, 0.7759, 0.1012], ["Ta", 0.2511, 0.8175, 0.8639], ["Ta", 0.3194, 0.1352, 0.8359], ["O", 0.2437, 0.2061, 0.1879], ["Ta", 0.6653, 0.6302, 0.3227], ["O", 0.1423, 0.601, 0.4892], ["O", 0.4869, 0.9216, 0.6619], ["O", 0.7823, 0.3636, 0.6571], ["O", 0.9371, 0.3925, 0.1761], ["O", 0.3487, 0.6059, 0.1098], ["Ta", 0.8636, 0.2944, 0.0628], ["O", 0.0835, 0.0084, 0.3903], ["Ta", 0.4111, 0.6376, 0.9731], ["O", 0.0066, 0.9246, 0.6198]]}, "run_times": ["r²SCAN and HSE06 on the channel in our DFT code, 2 runs (3 to 12 atoms): 24 to 45 s each on 16 vCPUs (AMD EPYC, Intel Xeon).", "melt, quench and vibrations of the glass with PET-MAD, 6 runs (102 atoms): 1,835 to 2,426 s each on 4 vCPUs (AMD EPYC).", "r²SCAN relaxation of the glass in our DFT code, 6 runs (102 atoms): 229 to 603 s each on 16 vCPUs (AMD EPYC).", "levels of the glass in our DFT code, once with HSE06 and twice with dielectric-dependent PBE0, 6 runs (102 atoms): 253 to 460 s each on 16 vCPUs (AMD EPYC, Intel Xeon).", "melt and quench of the film with PET-MAD, 16 runs (128 atoms): 971 to 2,256 s each on 4 vCPUs (AMD EPYC, Intel Xeon).", "relaxation of the sheet on the film with PET-MAD and D3, 16 runs (164 atoms): 318 to 765 s each on 4 vCPUs (AMD EPYC, Intel Xeon).", "r²SCAN+rVV10 relaxation of the stack in our DFT code, 16 runs (164 atoms): 89 to 148 s each on 16 vCPUs (AMD EPYC)."]}